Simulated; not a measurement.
{"formula": "TiN", "space_group": "Fm-3m", "property": "the elastic constants, and the bulk, shear and Young's moduli", "method": {"name": "small strains, starting from the crystal as relaxed in SCAN", "program": "VASP 6.6.1", "run_in": "SCAN", "as_run": ["VASP strained the relaxed crystal, in SCAN."], "in_general": "The cell is strained slightly along each independent direction, its atoms are relaxed, and the elastic constants are read from the stresses, in the ground state's own method and magnetic order. The moduli are Hill's means for a dense polycrystal at 0 K. They say how a perfect crystal gives at first, and nothing of when it yields or breaks. Our DFT code, VASP or ABINIT gives the forces and stresses, and our own scripts fit the constants to them. Outside our DFT code they also relax the atoms, and they correct VASP's stress for its cutoff."}, "notes": ["VASP strained the relaxed crystal, in SCAN."], "structure": {"cell": {"a": 4.225}, "sites": [["Ti", "4a", 0, 0, 0], ["N", "4b", 0.5, 0.5, 0.5]], "relaxed_in": "SCAN", "starting_structure": "a measured one from the Crystallography Open Database"}, "values": {"bulk_modulus_in_GPa": 302, "shear_modulus_in_GPa": 204, "Young's_modulus_in_GPa": 499}, "notes_on_the_results": {"notes": ["Elastic constants in GPa (atoms relaxed under strains of about 2%): C₁₁ = 634, C₁₂ = 136, C₄₄ = 179.", "A polycrystal, by Hill's mean: bulk modulus 302 GPa, shear modulus 204 GPa, Young's modulus 499 GPa, Poisson's ratio 0.22."]}, "run_times": {"this_calculation": ["The learned potential PET-OMat, finite-difference Hessian to precondition DFT's relaxation, 2 runs (2 atoms): 1 s each on 4 vCPUs (Intel Xeon).", "VASP, SCAN relaxation in a fixed cell for the elastic constants, 2 runs (2 atoms, 27×27×27 k-mesh, 1 step): 3.6 to 6.6 min each on 16 vCPUs.", "Together these used 2.7 vCPU-hours."]}}